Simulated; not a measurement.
{"material": "amorphous SiO₂/largely crystalline HfO₂ with an oxide layer of 75% Ti and 25% Mo", "family": "dipole layers between amorphous silica and largely crystalline hafnia", "design": {"dopant": "Ti", "codopant": "Mo", "share": 25}, "added_cations_1e14_per_cm2": {"Mo": 1.81, "Ti": 5.44}, "method": "Learned potentials made this structure. NEP89 quenched the two films, and PET-MAD relaxed them, and then, with every mass set to 25 u, melted the middle of the stack at 5000 K, held it at 3200 K for 4.5 ps, cooled it to 1400 K in 9 ps and then to 100 K, and relaxed it. r²SCAN at 500 eV (PAW, Γ point, dipole correction) then relaxed it for up to 12 steps, towards 0.12 eV/Å. Atoms tagged 0 stayed where the potentials put them, and those tagged 2 moved as one body. The undoped stacks' and crystalline oxides' values were calculated beforehand in the DFT code, with the same PAW files. A threshold shift is the vacuum step of a blank, which is the same stack with a layer of HfO₂, less this stack's.", "check_against_measurements": "This method missed its check: for six elements, differences between mean shifts were 0.32 V off, where 0.25 was allowed and predicting no change gives 0.44. That supports a large change's direction, and not its size. The other quantities are unchecked. No measured shift was compared for Mo. Measured with Ti alone, in other stacks: about +0.25 V for 1 nm of its oxide (Maeng et al., Applied Physics Letters 96, 082905, 2010).", "limits": "There is no silicon channel, gate metal or fixed charge, and the layer was put at the interface by hand. The potentials have no explicit long-range electrostatics. PET-MAD's energies favour large dipoles more than r²SCAN's do, so it probably exaggerates differences between layers. The slab's free faces can set its gap. The melt's height is fixed by an assumed volume for each oxide, which the added thickness mostly repeats.", "note": "This is one small glass. Its step scatters from glass to glass by 0.6 to 1.2 V, depending on the layer, so only the mean of many is a prediction. A state's shares are as the DFT code divides it among the atoms, and another division would give other shares.", "zero_of_the_shifts": "The blank only adds HfO₂ to HfO₂, which should shift nothing, yet its vacuum step lies 0.26 ± 0.05 V from that of the stack with no layer, for an unknown cause. So the zero of these shifts is unsure by about that much, and those from the blank were mostly more negative than the measured ones. This layer's mean shift is negative from the blank and positive from the stack with no layer, so the calculation doesn't show which way it moves a threshold.", "threshold_shift_of_all_cells_V": {"mean": -0.128, "standard_error": 0.061, "cells": 125, "mean_from_the_stack_with_no_layer": 0.131}, "r2SCAN": {"vacuum_step_hafnia_less_silica_eV": -1.509, "slab_gap_eV": 2.696, "highest_filled_state_shares": {"O": 0.94, "Si": 0.0, "Hf": 0.04, "Mo": 0.01, "Ti": 0.02}, "lowest_empty_state_shares": {"O": 0.34, "Si": 0.0, "Hf": 0.05, "Mo": 0.53, "Ti": 0.08}, "threshold_shift_V": -0.166, "largest_force_left_eV_per_angstrom": 0.103, "dopants": {"Mo": {"effective_coordination_number": 4.12, "oxygen_bond_angstrom": 1.791, "share_of_its_oxygens_on_Si": 0.11, "share_of_its_oxygens_on_Hf": 0.56}, "Ti": {"effective_coordination_number": 4.37, "oxygen_bond_angstrom": 1.864, "share_of_its_oxygens_on_Si": 0.17, "share_of_its_oxygens_on_Hf": 0.7}}, "Si_O_Si_bridges": 44, "oxygens_on_one_Si": 8, "O_O_bonds": 0}, "structure_from_the_learned_potentials": {"cell_angstrom": [10.5, 10.5, 29.0], "elements": "O O O Si O O O Si Si Si O O O O Si O O O O O O O O O O Si Si O O O Si Si O Si O O Si O O O Si Si Si O Si O O Si O O O O O O O O Si O Si O O Si Si O Si O Si Si O Si O O O Hf O O Hf O O Hf O O O Hf O O Hf Hf Hf O O Hf Hf O O O Hf Hf O O O O O O O Hf O Hf Hf Hf O O O O O O O Hf O O Hf O O Hf O Hf O O O Hf Hf O Hf O O O O O O O O Hf Hf O Mo O Ti O Ti O Ti O O O O O O O O O O O Mo O Ti Ti O O O Ti", "tags": "10011101101011011000001010011010111000100000101001110010001011000011011122122111111212222111221121222212211112121222111122112111111121211222212111111111111111111111111111", "positions_angstrom": [[9.815, 0.878, 15.504], [8.244, 7.063, 5.036], [1.873, 1.411, 6.856], [2.809, 2.386, 11.731], [8.372, 7.86, 13.834], [2.433, 6.281, 10.03], [1.326, 9.439, 7.125], [6.514, 6.332, 10.626], [9.469, 2.533, 9.396], [7.905, 9.722, 8.332], [7.464, 3.183, 12.014], [9.821, 8.393, 6.315], [7.296, 7.559, 11.354], [1.314, 2.215, 12.34], [4.308, 3.884, 6.245], [0.772, 10.076, 11.994], [5.648, 3.513, 9.97], [9.495, 9.501, 8.662], [7.973, 9.884, 5.121], [5.726, 4.216, 5.522], [7.394, 2.097, 5.389], [3.8, 10.243, 7.35], [5.578, 1.187, 16.57], [7.485, 3.846, 7.438], [7.343, 5.818, 9.312], [7.238, 3.66, 5.825], [0.405, 1.994, 6.605], [10.294, 1.686, 10.474], [6.334, 5.361, 11.911], [1.698, 5.361, 7.592], [3.537, 6.787, 11.108], [2.68, 9.256, 7.972], [3.046, 3.408, 10.43], [3.332, 9.843, 10.843], [7.914, 2.14, 9.648], [7.784, 0.582, 7.451], [1.443, 4.853, 6.061], [3.001, 4.612, 5.55], [3.712, 3.066, 12.86], [8.394, 4.509, 5.047], [8.338, 4.94, 8.296], [3.43, 1.327, 7.245], [1.965, 6.646, 8.531], [0.536, 7.417, 8.588], [6.303, 10.204, 10.994], [4.382, 4.26, 7.849], [9.383, 4.175, 9.303], [0.031, 8.687, 7.717], [7.431, 8.528, 7.293], [2.459, 9.728, 9.5], [2.937, 8.357, 11.614], [4.893, 9.482, 10.73], [0.649, 3.451, 5.968], [0.347, 5.81, 5.258], [7.146, 9.805, 9.699], [4.195, 2.248, 6.158], [9.213, 5.822, 5.573], [9.158, 5.789, 7.2], [7.238, 4.494, 12.944], [9.852, 1.128, 5.725], [3.546, 5.979, 12.466], [0.157, 1.102, 11.959], [8.248, 0.815, 5.897], [3.086, 7.684, 7.912], [8.273, 8.459, 5.878], [10.147, 2.132, 8.0], [7.195, 8.24, 12.835], [4.201, 3.358, 9.247], [3.798, 1.894, 8.717], [6.768, 2.576, 10.69], [7.186, 5.946, 18.471], [4.964, 6.765, 10.313], [9.098, 1.131, 21.688], [5.175, 9.967, 22.388], [8.708, 3.008, 18.791], [3.901, 2.825, 23.586], [5.374, 6.288, 22.076], [1.517, 8.967, 17.148], [9.499, 7.982, 21.319], [5.05, 2.181, 18.294], [0.761, 2.31, 20.147], [3.072, 7.16, 18.322], [0.22, 6.672, 15.847], [2.794, 7.85, 23.332], [6.204, 2.853, 19.869], [1.006, 4.501, 21.893], [5.268, 2.755, 22.046], [7.728, 1.088, 23.224], [0.336, 6.497, 21.876], [0.603, 9.393, 14.699], [6.302, 3.605, 17.14], [8.574, 7.637, 19.442], [2.554, 4.504, 23.195], [3.355, 9.805, 23.781], [8.731, 3.689, 21.432], [7.117, 7.13, 20.997], [10.436, 2.699, 22.153], [7.844, 1.154, 19.668], [5.973, 8.236, 22.878], [6.823, 6.075, 23.573], [3.76, 4.408, 21.55], [6.288, 4.473, 21.669], [6.143, 0.495, 18.928], [8.688, 9.609, 23.186], [1.1, 8.446, 22.423], [3.07, 5.251, 19.553], [1.32, 9.877, 20.051], [7.801, 4.468, 19.789], [4.06, 4.652, 13.899], [7.949, 7.71, 22.747], [8.042, 2.57, 15.496], [9.097, 2.758, 23.705], [3.251, 1.327, 18.698], [1.423, 2.834, 23.758], [1.524, 6.259, 23.637], [1.078, 0.842, 22.217], [4.524, 8.97, 19.481], [9.519, 2.337, 16.906], [5.32, 6.34, 16.566], [1.887, 6.61, 20.537], [10.185, 9.938, 21.624], [3.828, 7.878, 21.674], [3.736, 3.839, 18.285], [6.869, 10.104, 17.066], [6.112, 0.145, 23.964], [1.346, 8.493, 13.129], [0.272, 6.949, 13.144], [0.707, 3.19, 16.38], [5.031, 8.943, 16.524], [2.73, 8.413, 19.915], [5.255, 7.442, 18.329], [8.252, 5.79, 15.819], [7.86, 4.401, 23.071], [7.433, 10.106, 15.161], [6.391, 1.026, 21.659], [9.268, 5.782, 20.152], [3.225, 0.817, 11.446], [6.622, 2.84, 23.554], [9.253, 6.134, 23.083], [3.778, 1.028, 21.71], [3.979, 6.116, 23.595], [2.462, 3.985, 16.571], [2.653, 1.224, 23.356], [2.658, 5.261, 15.127], [4.57, 8.768, 14.766], [10.366, 7.447, 18.559], [5.971, 2.592, 15.376], [6.166, 4.392, 14.235], [6.793, 5.339, 16.707], [4.144, 3.204, 15.525], [8.134, 1.042, 14.28], [7.035, 8.443, 18.246], [9.33, 1.134, 12.874], [8.323, 0.805, 17.744], [8.66, 5.093, 13.354], [2.982, 8.054, 14.476], [9.222, 9.009, 16.802], [5.771, 7.879, 13.64], [4.374, 10.302, 14.131], [0.461, 0.839, 17.696], [1.619, 5.226, 17.995], [6.398, 1.66, 13.935], [0.131, 9.866, 16.374], [5.973, 1.254, 11.097], [1.55, 1.056, 19.202], [9.399, 6.444, 14.412], [7.06, 9.801, 12.382], [8.778, 9.843, 19.992], [4.841, 6.142, 19.892], [1.074, 6.962, 17.366]]}, "structure_after_r2SCAN": {"cell_angstrom": [10.5, 10.5, 29.0], "elements": "O O O Si O O O Si Si Si O O O O Si O O O O O O O O O O Si Si O O O Si Si O Si O O Si O O O Si Si Si O Si O O Si O O O O O O O O Si O Si O O Si Si O Si O Si Si O Si O O O Hf O O Hf O O Hf O O O Hf O O Hf Hf Hf O O Hf Hf O O O Hf Hf O O O O O O O Hf O Hf Hf Hf O O O O O O O Hf O O Hf O O Hf O Hf O O O Hf Hf O Hf O O O O O O O O Hf Hf O Mo O Ti O Ti O Ti O O O O O O O O O O O Mo O Ti Ti O O O Ti", "tags": "10011101101011011000001010011010111000100000101001110010001011000011011122122111111212222111221121222212211112121222111122112111111121211222212111111111111111111111111111", "positions_angstrom": [[9.906, 0.969, 15.48], [8.244, 7.063, 5.036], [1.873, 1.411, 6.856], [2.864, 2.444, 11.739], [8.536, 7.987, 13.735], [2.46, 6.293, 10.022], [1.326, 9.439, 7.125], [6.541, 6.389, 10.59], [9.507, 2.548, 9.403], [7.905, 9.722, 8.332], [7.535, 3.268, 11.96], [9.821, 8.393, 6.315], [7.372, 7.582, 11.315], [1.378, 2.278, 12.371], [4.308, 3.884, 6.245], [0.866, 10.143, 11.987], [5.694, 3.517, 9.926], [9.495, 9.501, 8.662], [7.973, 9.884, 5.121], [5.726, 4.216, 5.522], [7.394, 2.097, 5.389], [3.8, 10.243, 7.35], [5.673, 1.303, 16.506], [7.485, 3.846, 7.438], [7.353, 5.846, 9.282], [7.238, 3.66, 5.825], [0.405, 1.994, 6.605], [10.391, 1.751, 10.47], [6.347, 5.414, 11.87], [1.698, 5.361, 7.592], [3.575, 6.839, 11.067], [2.68, 9.256, 7.972], [3.092, 3.446, 10.425], [3.343, 9.9, 10.827], [7.967, 2.114, 9.667], [7.784, 0.582, 7.451], [1.443, 4.853, 6.061], [3.001, 4.612, 5.55], [3.785, 3.139, 12.848], [8.394, 4.509, 5.047], [8.338, 4.94, 8.296], [3.43, 1.327, 7.245], [1.965, 6.646, 8.531], [0.536, 7.417, 8.588], [6.313, 10.26, 10.981], [4.382, 4.26, 7.849], [9.382, 4.186, 9.307], [0.031, 8.687, 7.717], [7.431, 8.528, 7.293], [2.466, 9.758, 9.491], [2.977, 8.396, 11.576], [4.903, 9.545, 10.724], [0.649, 3.451, 5.968], [0.347, 5.81, 5.258], [7.131, 9.826, 9.684], [4.195, 2.248, 6.158], [9.213, 5.822, 5.573], [9.158, 5.789, 7.2], [7.306, 4.581, 12.882], [9.852, 1.128, 5.725], [3.61, 6.04, 12.428], [0.24, 1.16, 11.953], [8.248, 0.815, 5.897], [3.086, 7.684, 7.912], [8.273, 8.459, 5.878], [10.147, 2.132, 8.0], [7.298, 8.293, 12.782], [4.231, 3.357, 9.238], [3.798, 1.894, 8.717], [6.816, 2.607, 10.675], [7.266, 6.07, 18.387], [5.0, 6.844, 10.272], [9.15, 1.267, 21.614], [5.227, 10.104, 22.315], [8.783, 3.145, 18.719], [3.953, 2.961, 23.512], [5.426, 6.424, 22.002], [1.576, 9.074, 17.26], [9.55, 8.12, 21.253], [5.128, 2.318, 18.213], [0.829, 2.447, 20.074], [3.169, 7.243, 18.25], [0.304, 6.781, 15.788], [2.846, 7.987, 23.259], [6.264, 2.981, 19.8], [1.058, 4.637, 21.819], [5.32, 2.891, 21.972], [7.78, 1.224, 23.15], [0.389, 6.633, 21.802], [0.822, 9.51, 14.714], [6.388, 3.736, 17.082], [8.629, 7.762, 19.389], [2.606, 4.64, 23.122], [3.407, 9.942, 23.707], [8.763, 3.79, 21.356], [7.156, 7.287, 20.918], [10.488, 2.835, 22.079], [7.912, 1.288, 19.607], [6.025, 8.372, 22.804], [6.875, 6.212, 23.499], [3.812, 4.544, 21.476], [6.34, 4.61, 21.595], [6.218, 0.626, 18.862], [8.74, 9.745, 23.112], [1.152, 8.582, 22.349], [3.137, 5.368, 19.502], [1.388, 10.019, 19.997], [7.849, 4.589, 19.714], [4.145, 4.745, 13.861], [8.001, 7.846, 22.674], [8.138, 2.681, 15.453], [9.149, 2.894, 23.632], [3.328, 1.469, 18.594], [1.475, 2.97, 23.684], [1.576, 6.395, 23.563], [1.13, 0.978, 22.144], [4.587, 9.082, 19.416], [9.61, 2.45, 16.867], [5.409, 6.48, 16.483], [1.95, 6.748, 20.469], [10.237, 10.074, 21.55], [3.88, 8.014, 21.6], [3.829, 3.98, 18.232], [6.944, 10.224, 17.028], [6.164, 0.281, 23.89], [1.456, 8.56, 13.125], [0.402, 7.01, 13.104], [0.784, 3.299, 16.298], [5.116, 9.075, 16.483], [2.781, 8.539, 19.808], [5.329, 7.552, 18.28], [8.325, 5.944, 15.726], [7.912, 4.538, 22.997], [7.526, 10.194, 15.122], [6.443, 1.163, 21.585], [9.292, 5.906, 20.128], [3.263, 0.875, 11.434], [6.674, 2.976, 23.48], [9.305, 6.27, 23.01], [3.83, 1.165, 21.636], [4.031, 6.252, 23.521], [2.537, 4.084, 16.526], [2.705, 1.36, 23.283], [2.748, 5.35, 15.083], [4.712, 8.836, 14.72], [10.41, 7.508, 18.512], [6.069, 2.7, 15.32], [6.26, 4.482, 14.19], [6.877, 5.468, 16.623], [4.245, 3.306, 15.505], [8.236, 1.134, 14.271], [7.098, 8.57, 18.203], [9.398, 1.179, 12.839], [8.403, 0.919, 17.697], [8.723, 5.204, 13.266], [3.12, 8.127, 14.435], [9.334, 9.114, 16.734], [5.919, 7.898, 13.638], [4.55, 10.356, 14.042], [0.544, 0.975, 17.654], [1.686, 5.326, 17.937], [6.508, 1.755, 13.889], [0.249, 9.979, 16.356], [6.001, 1.309, 11.114], [1.637, 1.188, 19.148], [9.503, 6.538, 14.333], [7.099, 9.842, 12.34], [8.851, 9.977, 19.922], [4.917, 6.253, 19.835], [1.135, 7.062, 17.324]]}, "run_times": ["melt and quench of 2 cells with the learned potential PET-MAD, 64 runs (170 atoms): 2,052 to 5,872 s each on 4 vCPUs (AMD EPYC, Intel Xeon).", "r²SCAN relaxation, 127 runs (170 atoms): 117 to 719 s each on 16 vCPUs (AMD EPYC, Intel Xeon).", "HSE06 single point, 4 runs (170 atoms): 478 to 1,026 s each on 16 vCPUs (AMD EPYC, Intel Xeon)."]}